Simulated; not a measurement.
{"formula": "V(CO3)2", "space_group": "P2_1/c", "property": "magnetic ordering temperature, exchange couplings and magnons", "method": {"name": "r²SCAN+U (U = 1 eV on V) fit to collinear orders' energies, with a classical Monte Carlo", "program": "The DFT code and UppASD 6.0.2", "known_error": "On oxides and fluorides with a U it was mostly too low, and came within a quarter of the measured ordering temperature for 7 of 9 in our first test but only 1 of 11 in a second, where it gave 0.1 to 2 times the measured one, and it was far too high for a ferromagnetic iodide."}, "notes": ["The couplings are from the energies of collinear orders, with the relaxed crystal held. 18 runs were made, in cells of up to 36 atoms. The k-meshes have 24 to 48 points.", "The Curie–Weiss temperature is much rougher than an ordering temperature, and can have the wrong sign where couplings compete.", "A coupling's neighbours are the number of such pairs that an atom of its first site has, on average.", "With the same couplings, quantum spins S would have mean-field and Curie–Weiss temperatures (S + 1)/S times as large as these classical ones.", "With a U the couplings and magnons may still be too strong. Classical spins order too low, which can hide that in the temperature.", "The remaining notes are on the crystal's structure and ground state.", "r²SCAN+U can choose the wrong magnetic order, or give one to a crystal that really has none.", "A U can give moments to a compound with one d electron that really has none, as it does the metal SrVO₃, and VO₂, whose ions really pair."], "values": {"curie_temperature_K": 17, "mean_field_temperature_K": 22, "curie_weiss_temperature_K": 22, "model_keeps_the_order": true, "magnon_bandwidth_meV": 18, "spin_wave_stiffness_meV_Å2": 47, "exchange_stiffness_pJ_per_m": 0.19, "mean_spins_with_what_they_induce_μB": {"V": 1.0}, "chief_couplings": [{"pair": "V–V", "distance_Å": 4.56, "neighbours": 2, "J_meV": 0.99}, {"pair": "V–V", "distance_Å": 5.31, "neighbours": 4, "J_meV": 0.34}, {"pair": "V–V", "distance_Å": 5.33, "neighbours": 4, "J_meV": 0.6}, {"pair": "V–V", "distance_Å": 5.45, "neighbours": 2, "J_meV": 0.01}, {"pair": "V–V", "distance_Å": 9.1, "neighbours": 2, "J_meV": 0.01}]}, "structure": {"cell": {"a": 4.556, "b": 5.454, "c": 9.163, "beta": 120.24}, "sites": [["V", "2a", 0, 0, 0], ["C", "4e", 0.331, 0.2306, 0.8251], ["O", "4e", 0.0717, 0.1941, 0.8376], ["O", "4e", 0.3093, 0.2043, 0.1863], ["O", "4e", 0.3654, 0.7021, 0.5449]], "relaxed_in": "r²SCAN+U (U = 1 eV on V)", "starting_structure": "a calculated one from the Alexandria database"}, "ground_state": {"method": "r²SCAN+U", "program": "dft", "energy_above_hull_meV_per_atom": 53, "magnetic_order": "ferromagnetic"}, "notes_on_the_results": {"notes": ["They are fitted to E = −Σ J e·e over pairs of unit vectors, so a positive J favours parallel spins. There are 7 couplings, out to 9.1 Å, which take in those of longer bonds. Of the couplings, 2 are too small to tell from none, and taken as none. The fit has no separate term for 4 bonds within that reach, the shortest at 7.11 Å, so their couplings are either missing or taken in by others. The fit misses the energies by 0.01 meV per spin, where those energies span 4.4 meV per spin.", "All of one atom's couplings add up to: V +5.78 meV.", "In the model this order is stable against every small turn, so no spiral, canting or other order lies lower.", "The magnons are from linear spin-wave theory without anisotropy. Their stiffness is the geometric mean of three principal values that run from 29 to 70 meV Å²."]}, "run_times": {"this_property": ["r²SCAN+U single point, 17 runs (spin-polarised): from 8 s (18 atoms, 48 k-points) to 18 s (36 atoms, 30 k-points) on 16 vCPUs (AMD EPYC), summing to 3.6 min.", "r²SCAN+U single point (18 atoms, 48 k-points, spin-polarised): 17 s on 4 vCPUs (AMD EPYC).", "UppASD, classical Heisenberg Monte Carlo temperature scan with the model's ground state and spin waves (2 spins and 14 couplings per cell, supercells of some thousands of spins): 16 s on 16 vCPUs (Intel Xeon).", "Together these used 64 vCPU-minutes."]}}